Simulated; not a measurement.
{"step": "CH2NH* → CH2N* + H*", "face": "NbSi₂(10-12)", "about": "Part of a network of reactions for the thermal atomic layer deposition of NbSi2 on itself. The slab was cut from the crystal at rev-vdW-DF2's lattice (a = 4.810, c = 6.607 Å), and is 7.6 Å thick, with its lowest 52% of atoms held and Si outermost. In rev-vdW-DF2 it had the lowest surface energy, by only 1 to 3%, of 24 endings of 6 low-index faces that aren't polar, each in its smallest cell, at chemical potentials midway between those of the film's equilibria with its two neighbouring solids. In rev-vdW-DF2's tests of this slab with Cl, CO and an adatom, a finer k-mesh than the energies' moved an energy of adsorption by up to 0.006 eV (0.5%), a wider cell (where the site was the same) by 0.01 eV (1.0%), and more held layers by 0.03 eV (2.5%), where the percentages are of those energies' mean size.", "method": "Plane-wave PAW DFT in our DFT code. rev-vdW-DF2 made the structures and vibrations, from starts that learned potentials proposed, and r²SCAN+rVV10, optB88-vdW and RPBE are single points on those structures. optB88-vdW is close kin to rev-vdW-DF2, so their agreement shows little, and RPBE has no dispersion, so it binds large fragments too weakly. A star marks what is adsorbed. Each fragment is alone in its cell on a clean face, where a film that grows is crowded and rough. Energies are electronic, with no zero-point energy unless they say so. The slab is Nb27Si60, with its lowest 45 atoms held, in a cell of 1.53 nm² by 22.5 Å, with a dipole correction. Its k-mesh is 2×2 shifted for structures and 3×3 shifted for energies, which are extrapolated from a Gaussian smearing of 0.2 eV. Each energy had a search for lower electronic states. rev-vdW-DF2's also tested for a magnet, and the other methods have spin only where it found one. Wavenumbers are with the slab held still, so by the reduced mass the stretch of a bond to one of its atoms is too low, by up to about half where that atom is much the lighter. Reactants and products are each at their lowest found, and apart, from runs that aren't among those timed here. Free molecules and solids were relaxed in rev-vdW-DF2 too, in cells and meshes of their own, and each method has one cutoff for them and the slab. Atoms count as bonded within 1.22 times the sum of their covalent radii plus 0.1 Å, and hollows of different stacking aren't told apart.", "search": "The learned potential PET-MAD began 18 scans and 40 guesses with the bonds half made, and refined the lowest, which it also tried at 24 other places. Another learned potential climbed from 32 copies of the lowest tops. DFT tried 2 of the lowest paths, and a lower one may exist. Moves between sites and conformers are taken to be faster than the step. One calculator jumped between all these structures, which is the likely cause of any warning on its trajectory's energy.", "known_errors": ["Against 15 barriers of small molecules on Ru, Rh, Ir and NiAl, derived from measurements (three are those of functionals that match molecular beams, one of them RPBE), the mean absolute error was 0.41 eV (46% of the mean size) in rev-vdW-DF2, 0.50 (55%) in r²SCAN+rVV10, 0.35 (39%) in optB88-vdW and 0.16 (18%) in RPBE. On average rev-vdW-DF2 put the 7 from the gas 0.56 eV (77%) too low, the 5 splittings on the surface 0.29 eV (31%) too low and the 3 recombinations 0.28 eV (22%) too high. In rev-vdW-DF2, 29 differences between them of over 0.2 eV (0.87 on average) were 58% off, and 86% had the right sign. So rev-vdW-DF2 missed our pass mark (0.2 eV and 25%, with differences under 50% off and 85% right in sign). RPBE met it. Trends between faces are barely tested. No measured case had a halogen, a precursor or a large ligand, or was on Mo or a silicide.", "A random 162 steps were searched again on PET-MAD alone, about three times as hard and from another seed. In rev-vdW-DF2 its top was over 0.1 eV lower (about 14% of a typical barrier) in 24, and that much higher in 11. Only 10 of the lower ones were converged saddles that lead to the products, and those were at most 0.5 eV lower.", "As a test of the program alone, VASP made r²SCAN+rVV10 single points on the same structures for 1099 steps of smaller fragments without spin. Its barriers differed from our DFT code's by a mean 0.004 eV (0.6% of their mean size), and by at most 0.03."], "outcome": "The top is a saddle that was converged on DFT's forces, with a negative curvature along its mode. DFT relaxations from its two sides gave the structures before and after it. Those could stop at 0.05 eV/Å, so either may be a shelf and no true minimum.", "top_above_the_reactants_eV": {"rev-vdW-DF2": 0.87, "r²SCAN+rVV10": 0.98, "optB88-vdW": 0.85, "RPBE": 0.99, "range": "0.14 eV, 15% of their mean size (0.13 eV without RPBE)"}, "top_above_the_free_molecule_eV": {"rev-vdW-DF2": -1.05, "r²SCAN+rVV10": -1.11, "optB88-vdW": -1.02, "RPBE": -0.14, "range": "0.97 eV, 117% of their mean size (0.09 eV without RPBE)", "signs": "agree"}, "reaction_energy_eV": {"rev-vdW-DF2": -0.43, "r²SCAN+rVV10": -0.38, "optB88-vdW": -0.46, "RPBE": -0.22, "range": "0.24 eV, 64% of their mean size (0.08 eV without RPBE)", "signs": "agree"}, "rates": {"about": "By transition-state theory, at kT/h over the highest in free energy of the top and the two sides, with no tunnelling, diffusion or count of equivalent paths. Where two fragments meet, a constant is per site, and is to be multiplied by both coverages. The adsorbate's atoms vibrate harmonically on a rigid slab, with imaginary modes and those under 50 cm⁻¹ raised to that, which understates the entropy of what is loosely bound.", "°C": [200, 300, 400], "forward": {"rev-vdW-DF2_zero_point_change_to_the_top_eV": -0.19, "rev-vdW-DF2_prefactor_over_the_top_at_300_°C_per_s": "1.0e+13", "log10_rate_constant_per_s": {"rev-vdW-DF2": [5.7, 7.0, 8.0], "r²SCAN+rVV10": [4.5, 6.0, 7.1], "optB88-vdW": [5.9, 7.2, 8.1], "RPBE": [4.4, 6.0, 7.1], "range": [1.5, 1.2, 1.0], "range_without_RPBE": [1.4, 1.2, 1.0]}}, "backward": {"rev-vdW-DF2_zero_point_change_to_the_top_eV": -0.05, "rev-vdW-DF2_prefactor_over_the_top_at_300_°C_per_s": "8.0e+12", "log10_rate_constant_per_s": {"rev-vdW-DF2": [-0.5, 1.9, 3.6], "r²SCAN+rVV10": [-1.2, 1.3, 3.1], "optB88-vdW": [-0.6, 1.8, 3.5], "RPBE": [0.4, 2.7, 4.2], "range": [1.6, 1.4, 1.1], "range_without_RPBE": [0.7, 0.6, 0.5]}}, "from_the_gas": {"about": "Of an ideal gas that is trapped at every collision, and then either leaves or takes this step, on 15 sites a nm².", "collisions_per_site_and_s_at_10_Pa": [15000.0, 14000.0, 13000.0], "log10_chance_per_collision": {"rev-vdW-DF2": [0.0, 0.0, 0.0], "r²SCAN+rVV10": [0.0, 0.0, 0.0], "optB88-vdW": [0.0, 0.0, 0.0], "RPBE": [-2.3, -2.7, -2.9], "range": [2.3, 2.7, 2.9], "range_without_RPBE": [0.0, 0.0, 0.0]}}}, "in_rev-vdW-DF2": {"apart": {"CH2NH*": "C to 1 Si; N to 1 Nb and 1 Si", "CH2N*": "C to 1 Nb; N to 2 Nb and 1 Si", "H*": "H to 1 Nb and 1 Si"}, "along_the_path": {"before": {"eV_against_the_top_on_the_structures_mesh": -0.88, "parting_N4–H5_Å": 1.02, "bonded": "C to 1 Si; N to 2 Nb"}, "top": {"eV_against_the_top_on_the_structures_mesh": 0.0, "parting_N4–H5_Å": 1.46, "bonded": "C to 1 Si; N to 2 Nb; H to 1 Nb"}, "after": {"eV_against_the_top_on_the_structures_mesh": -0.81, "parting_N4–H5_Å": 2.61, "bonded": "C to 1 Si; N to 2 Nb and 1 Si; H to 1 Nb and 1 Si"}}, "at_the_top": {"bonds_to_the_slab_Å": {"C1–Si(s)": [1.97], "N4–Nb(s)": [2.11, 2.15], "H5–Nb(s)": [1.95]}, "own_bonds_Å": {"C1–H2": 1.1, "C1–H3": 1.1, "C1–N4": 1.43}, "bader_charge_e": -1.3, "bader_charges_e": {"C1": -0.18, "H2": 0.03, "H3": 0.03, "N4": -1.17, "H5": -0.02}, "work_function_eV": {"clean": 4.98, "with_it": 4.7}, "d_band_centre_of_the_bonded_atoms_when_clean_eV": 0.6, "largest_move_of_a_slab_atom_Å": 1.24, "wavenumbers_cm-1": "1318i 196 271 377 381 495 738 771 974 1119 1136 1411 1418 2902 2971", "structure_Å": "C1 0.00 0.00 1.14; H2 0.70 -0.63 1.71; H3 -0.58 0.66 1.80; N4 0.57 0.67 0.01; H5 1.72 1.52 0.29; Si(s) -1.24 -1.01 -0.01; Nb(s) -0.68 1.52 -1.51; Nb(s) 2.29 0.37 -1.17"}}, "notes": ["No barrier was sought between the gas and its adsorbed state."], "doubts": ["Some of these results are doubtful; see the notes after them."], "notes_on_the_results": {"doubts": ["CH2N* moves an atom of the slab by 0.77 Å, so it doesn't simply lie on the face as that was cut.", "The top moves an atom of the slab by 1.24 Å, so it doesn't simply lie on the face as that was cut."]}, "run_times": ["a search for a fragment's poses with the learned potential PET-MAD (92 atoms): 197 s on 16 vCPUs (AMD EPYC).", "a search for a step's saddles with the learned potential PET-MAD (92 atoms): 581 s on 16 vCPUs (Intel Xeon).", "rev-vdW-DF2 search for a saddle and its ends in our DFT code, with the learned potential PET-MAD choosing the steps (92 atoms): 491 s on 16 vCPUs (AMD EPYC).", "rev-vdW-DF2 relaxation of a slab in our DFT code (87 atoms): 33 s on 16 vCPUs (AMD EPYC).", "rev-vdW-DF2 single point on a slab in our DFT code, with a search for lower electronic states, 3 runs (87 to 92 atoms): 16 to 247 s each on 16 vCPUs (AMD EPYC).", "r²SCAN+rVV10 single point on a slab in our DFT code, with a search for lower electronic states, 2 runs (87 to 92 atoms): 122 to 126 s each on 16 vCPUs (AMD EPYC).", "optB88-vdW single point on a slab in our DFT code, with a search for lower electronic states, 2 runs (87 to 92 atoms): 36 to 43 s each on 16 vCPUs (AMD EPYC).", "RPBE single point on a slab in our DFT code, with a search for lower electronic states, 2 runs (87 to 92 atoms): 31 to 36 s each on 16 vCPUs (AMD EPYC).", "searches for saddles and their ends with a learned potential, and not DFT (92 atoms): 6 s on one shared H100.", "rev-vdW-DF2 force constants of an adsorbate by finite differences in our DFT code (92 atoms): 664 s on 16 vCPUs (Intel Xeon)."]}